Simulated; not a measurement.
{"step": "CH3O* → CH3* + O*", "face": "hexagonal MoSi₂(10-11)", "about": "Part of a network of reactions for the thermal atomic layer deposition of MoSi2 on itself. The slab was cut from the crystal at rev-vdW-DF2's lattice (a = 4.612, c = 6.600 Å), and is 6.8 Å thick, with its lowest 45% of atoms held and Si outermost. In rev-vdW-DF2 it had the lowest surface energy, by only 0.7%, of 24 endings of 6 low-index faces that aren't polar, each in its smallest cell, at chemical potentials midway between those of the film's equilibria with its two neighbouring solids. In rev-vdW-DF2's tests of this slab with Cl, CO and an adatom, a finer k-mesh than the energies' moved an energy of adsorption by up to 0.02 eV (1.5%), a wider cell (where the site was the same) by 0.02 eV (1.3%), and more held layers by 0.03 eV (2.0%), where the percentages are of those energies' mean size. The solid MoSi2 of a cycle's reactions is the usual form, against which this one's static energy is +0.028 eV an atom in rev-vdW-DF2. The film is taken to be this form of the crystal, though it may grow in another, or be amorphous.", "method": "Plane-wave PAW DFT in our DFT code. rev-vdW-DF2 made the structures and vibrations, from starts that learned potentials proposed, and r²SCAN+rVV10, optB88-vdW and RPBE are single points on those structures. optB88-vdW is close kin to rev-vdW-DF2, so their agreement shows little, and RPBE has no dispersion, so it binds large fragments too weakly. A star marks what is adsorbed. Each fragment is alone in its cell on a clean face, where a film that grows is crowded and rough. Energies are electronic, with no zero-point energy unless they say so. The slab is Mo18Si42, with its lowest 27 atoms held, in a cell of 1.07 nm² by 22.5 Å, with a dipole correction. Its k-mesh is 2×2 shifted for structures and 3×3 for energies, which are extrapolated from a Gaussian smearing of 0.2 eV. Each energy had a search for lower electronic states. rev-vdW-DF2's also tested for a magnet, and the other methods have spin only where it found one. Wavenumbers are with the slab held still, so by the reduced mass the stretch of a bond to one of its atoms is too low, by up to about half where that atom is much the lighter. Reactants and products are each at their lowest found, and apart, from runs that aren't among those timed here. Atoms count as bonded within 1.22 times the sum of their covalent radii plus 0.1 Å, and hollows of different stacking aren't told apart.", "search": "The learned potential PET-MAD began 18 scans and 40 guesses with the bonds half made, and refined the lowest, which it also tried at 24 other places. Another learned potential climbed from 32 copies of the lowest tops. DFT tried 4 of the lowest paths, and a lower one may exist. Moves between sites and conformers are taken to be faster than the step. One calculator jumped between all these structures, which is the likely cause of any warning on its trajectory's energy.", "known_errors": ["Against 15 barriers of small molecules on Ru, Rh, Ir and NiAl, derived from measurements (three are those of functionals that match molecular beams, one of them RPBE), the mean absolute error was 0.41 eV (46% of the mean size) in rev-vdW-DF2, 0.50 (55%) in r²SCAN+rVV10, 0.35 (39%) in optB88-vdW and 0.16 (18%) in RPBE. On average rev-vdW-DF2 put the 7 from the gas 0.56 eV (77%) too low, the 5 splittings on the surface 0.29 eV (31%) too low and the 3 recombinations 0.28 eV (22%) too high. In rev-vdW-DF2, 29 differences between them of over 0.2 eV (0.87 on average) were 58% off, and 86% had the right sign. So rev-vdW-DF2 missed our pass mark (0.2 eV and 25%, with differences under 50% off and 85% right in sign). RPBE met it. Trends between faces are barely tested. No measured case had a halogen, a precursor or a large ligand, or was on Mo or a silicide.", "A random 162 steps were searched again on PET-MAD alone, about three times as hard and from another seed. In rev-vdW-DF2 its top was over 0.1 eV lower (about 14% of a typical barrier) in 24, and that much higher in 11. Only 10 of the lower ones were converged saddles that lead to the products, and those were at most 0.5 eV lower.", "As a test of the program alone, VASP made r²SCAN+rVV10 single points on the same structures for 1099 steps of smaller fragments without spin. Its barriers differed from our DFT code's by a mean 0.004 eV (0.6% of their mean size), and by at most 0.03."], "outcome": "The top is a saddle that was converged on DFT's forces, with a negative curvature along its mode. DFT relaxations from its two sides gave the structures before and after it. Those could stop at 0.05 eV/Å, so either may be a shelf and no true minimum.", "top_above_the_reactants_eV": {"rev-vdW-DF2": 1.73, "r²SCAN+rVV10": 1.84, "optB88-vdW": 1.68, "RPBE": 1.72, "range": "0.16 eV, 9% of their mean size (0.16 eV without RPBE)"}, "reaction_energy_eV": {"rev-vdW-DF2": -0.85, "r²SCAN+rVV10": -0.95, "optB88-vdW": -0.83, "RPBE": -1.01, "range": "0.18 eV, 20% of their mean size (0.12 eV without RPBE)", "signs": "agree"}, "rates": {"about": "By transition-state theory, at kT/h over the highest in free energy of the top and the two sides, with no tunnelling, diffusion or count of equivalent paths. Where two fragments meet, a constant is per site, and is to be multiplied by both coverages. The adsorbate's atoms vibrate harmonically on a rigid slab, with imaginary modes and those under 50 cm⁻¹ raised to that, which understates the entropy of what is loosely bound.", "°C": [200, 300, 400], "forward": {"rev-vdW-DF2_zero_point_change_to_the_top_eV": -0.13, "rev-vdW-DF2_prefactor_over_the_top_at_300_°C_per_s": "1.2e+13", "log10_rate_constant_per_s": {"rev-vdW-DF2": [-4.1, -1.0, 1.2], "r²SCAN+rVV10": [-5.2, -1.9, 0.4], "optB88-vdW": [-3.5, -0.5, 1.6], "RPBE": [-3.9, -0.9, 1.3], "range": [1.7, 1.4, 1.2], "range_without_RPBE": [1.7, 1.4, 1.2]}}, "backward": {"rev-vdW-DF2_zero_point_change_to_the_top_eV": -0.06, "rev-vdW-DF2_prefactor_over_the_top_at_300_°C_per_s": "1.9e+13", "log10_rate_constant_per_s": {"rev-vdW-DF2": [-13.7, -8.9, -5.6], "r²SCAN+rVV10": [-15.9, -10.7, -7.1], "optB88-vdW": [-13.0, -8.3, -5.0], "RPBE": [-15.3, -10.2, -6.7], "range": [2.9, 2.4, 2.1], "range_without_RPBE": [2.9, 2.4, 2.1]}}}, "in_rev-vdW-DF2": {"apart": {"CH3O*": "O to 1 Mo and 1 Si", "CH3*": "C to 1 Si", "O*": "O to 2 Si"}, "along_the_path": {"before": {"eV_against_the_top_on_the_structures_mesh": -1.73, "parting_C1–O5_Å": 1.44, "bonded": "O to 1 Mo and 1 Si"}, "top": {"eV_against_the_top_on_the_structures_mesh": 0.0, "parting_C1–O5_Å": 2.2, "bonded": "O to 1 Mo and 1 Si"}, "after": {"eV_against_the_top_on_the_structures_mesh": -2.45, "parting_C1–O5_Å": 3.13, "bonded": "C to 1 Si; O to 1 Mo and 1 Si"}}, "at_the_top": {"bonds_to_the_slab_Å": {"O5–Si(s)": [1.67], "O5–Mo(s)": [2.12]}, "own_bonds_Å": {"C1–H2": 1.09, "C1–H3": 1.09, "C1–H4": 1.09}, "bader_charge_e": -1.14, "bader_charges_e": {"C1": -0.01, "H2": 0.06, "H3": 0.05, "H4": 0.07, "O5": -1.3}, "work_function_eV": {"clean": 5.07, "with_it": 4.74}, "d_band_centre_of_the_bonded_atoms_when_clean_eV": -0.1, "moment_of_the_cell_μB": 0.29, "largest_move_of_a_slab_atom_Å": 0.4, "wavenumbers_cm-1": "401i 87 109 155 233 285 516 582 680 938 1355 1371 3018 3185 3195", "structure_Å": "C1 0.00 0.00 1.91; H2 -0.91 -0.04 2.51; H3 0.49 -0.94 1.67; H4 0.63 0.88 2.01; O5 -1.03 1.36 0.52; Mo(s) -0.13 2.33 -1.14; Si(s) -2.56 0.88 0.06"}}, "run_times": ["a search for a fragment's poses with the learned potential PET-MAD (65 atoms): 180 s on 16 vCPUs (AMD EPYC).", "a search for a step's saddles with the learned potential PET-MAD (65 atoms): 437 s on 16 vCPUs (Intel Xeon).", "rev-vdW-DF2 search for a saddle and its ends in our DFT code, with the learned potential PET-MAD choosing the steps, 2 runs (65 atoms): 328 to 399 s each on 16 vCPUs (AMD EPYC).", "rev-vdW-DF2 relaxation of a slab in our DFT code (60 atoms): 35 s on 16 vCPUs (Intel Xeon).", "rev-vdW-DF2 single point on a slab in our DFT code, with a search for lower electronic states, 3 runs (60 to 65 atoms): 17 to 584 s each on 16 vCPUs (AMD EPYC, Intel Xeon).", "r²SCAN+rVV10 single point on a slab in our DFT code, with a search for lower electronic states, 2 runs (60 to 65 atoms): 61 to 633 s each on 16 vCPUs (AMD EPYC, Intel Xeon).", "optB88-vdW single point on a slab in our DFT code, with a search for lower electronic states, 2 runs (60 to 65 atoms): 101 to 116 s each on 16 vCPUs (AMD EPYC, Intel Xeon).", "RPBE single point on a slab in our DFT code, with a search for lower electronic states, 2 runs (60 to 65 atoms): 34 to 80 s each on 16 vCPUs (AMD EPYC, Intel Xeon).", "searches for saddles and their ends with a learned potential, and not DFT (65 atoms): 34 s on one shared H100.", "rev-vdW-DF2 force constants of an adsorbate by finite differences in our DFT code (65 atoms): 587 s on 16 vCPUs (Intel Xeon)."]}